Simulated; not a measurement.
{"formula": "Ag5Sb", "space_group": "Amm2", "property": "orbital make-up of the electronic states", "method": {"name": "r²SCAN, with Löwdin's projections of the states", "program": "our DFT code", "known_error": "In our tests on 61 crystals, our DFT code and VASP agreed within 0.05 eV on a centre and 1 point on a share nine times in ten, but another choice of orbitals often changes a share by 10 to 60% of itself, and typically moves a centre by 0.1 eV, or by 0.3 for an early metal's d and 0.7 for a metal's p."}, "notes": ["Our DFT code projects the states on free atoms' orbitals, made orthogonal by Löwdin's method, and our own script averages over energy, so counts and shares are approximate.", "A shell's centre is the mean energy of the middle 80% of its filled states, over all its element's atoms, and its marks are the means around their 10% and 90% points. Its count includes its share of the bonds, so a formally empty shell has one too.", "Energies are from the Fermi level, and states are counted down to −12 eV, or −17 for Sb 5s and Sb 5p. A shell may have gaps between its marks, so its centre is a mean and needn't be a level. Weight in a distant band can pull a mark far out, and the centre too.", "Densities of states are of both spins, and are converged to about 5%, except beside narrow peaks and in dips. Those at the Fermi level are averaged over about 0.1 eV, so beside a steep edge they take in its tail.", "These states are calculated without spin–orbit coupling, which would split Sb 5p."], "caution": "Some of these results are doubtful; see the notes after them.", "values": {"filled_shells": {"Ag 4d": {"electrons_per_atom": 9.9, "centre_eV": -4.81, "lower_mark_eV": -6.1, "upper_mark_eV": -3.6}, "Sb 5s": {"electrons_per_atom": 1.8, "centre_eV": -9.35, "lower_mark_eV": -11.8, "upper_mark_eV": -2.5}, "Sb 5p": {"electrons_per_atom": 3.7, "centre_eV": -3.68, "lower_mark_eV": -7.1, "upper_mark_eV": -0.7}}, "states_at_the_fermi_level_per_eV_per_atom": 0.28, "mean_states_per_eV_per_atom_in_ranges_from_the_fermi_level": {"−1.5 to 0 eV": 0.28, "−0.3 to 0 eV": 0.27, "0 to 0.3 eV": 0.28, "0 to 1.5 eV": 0.29}, "shares_at_the_fermi_level_percent": {"Sb 5p": 26, "Ag 4d": 12, "Sb 5s": 3, "the rest": 59}, "states_at_the_fermi_level_per_eV_per_atom_of_its_element": {"Ag 4d": 0.04, "Sb 5s": 0.056, "Sb 5p": 0.45}}, "structure": {"cell": {"a": 4.732, "b": 3.014, "c": 15.992}, "sites": [["Ag", "2a", 0, 0, 0], ["Ag", "2a", 0, 0, 0.3126], ["Ag", "2a", 0, 0, 0.6563], ["Ag", "2b", 0.5, 0, 0.2071], ["Ag", "2b", 0.5, 0, 0.5534], ["Sb", "2b", 0.5, 0, 0.8855]], "relaxed_in": "r²SCAN", "starting_structure": "a calculated one from the Alexandria database"}, "ground_state": {"method": "r²SCAN", "program": "our DFT code", "energy_above_hull_meV_per_atom": 83, "magnetic_order": "none"}, "notes_on_the_results": {"notes": ["Within 1.5 eV of the Fermi level the density of states, per eV and atom and averaged over about 0.1 eV, is highest (0.33) at the lower end of that range. Within 1.5 eV of the Fermi level it is lowest (0.24) at −1.20 eV.", "The rest of the states lies in shells that aren't named, such as most elements' outer s, or in no orbital, as between the atoms. At the Fermi level it is so large that the named shells are a poor description. Most metals' empty p shells aren't projected on, so their neighbours' counts and shares take in part of that weight.", "The remaining notes are on the crystal's structure and ground state.", "Another structure of this formula, one from Alexandria in space group Cmmm, lies 45 meV per atom below the crystal."]}, "run_times": {"this_property": ["Our DFT code, r²SCAN single point with density of states (6 atoms, 1,152 k-points, 6,776-point k-mesh for the density of states): 1.7 min on 16 vCPUs (Intel Xeon)."]}}